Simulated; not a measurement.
{"material": "amorphous Si₆₉Sr₃₁ oxynitride with 28% N", "family": "silicate, aluminate and oxynitride glasses", "design": {"Al": 0, "Mg": 0, "Sr": 31, "La": 0, "Y": 0, "Sc": 0, "Ta": 0, "Ti": 0, "nitrogen": 28}, "nominal_atomic_percent": {"Si": 27.8, "Sr": 12.49, "O": 43.0, "N": 16.72}, "method": "A learned potential (a NEP fitted to r²SCAN) cooled 16 melts of about 398 atoms from 3974 K at 7 K/ps in LAMMPS. Anions were kept from pairing in the melts, and any percentage of N in the name is of the anions. The densities and neighbours are the potential's, at 300 K, over the 16 that stayed amorphous. The mean coordination counts the anions around a cation, which lie within 2.1 Å of Si and 3.3 Å of Sr, or 0.1 Å more for nitrogen. The neighbours are counted in the same way. The rest are means over small cells, which the potential quenched faster. r²SCAN in the DFT code relaxed the atoms without spin, in a cell whose volume the potential had set, and HSE06 was run on the result. A gap lies between a cell's highest filled and lowest empty levels at Γ, so tail and defect states count. The formation energy is from the elements' crystals and O₂ and N₂ molecules, with no correction. The quench is many orders of magnitude faster than any real melt's, and the glass has no hydrogen or pores, so a deposited film may be denser or lighter. This composition may crystallise, unmix or lose nitrogen when it is really melted.", "check_against_measurements": {"summary": "This method's density was compared with 56 measurements on bulk silicate, aluminate and oxynitride glasses, of which 23 were new after the potential's last refit. It was 4% low on average and 11% low at worst, in the only glass with Ta, and a change between two glasses was off by 3.7% (root mean square). Only one glass had Ti, and every one with nitrogen also had Mg, Sr, Sc, Y or La. The number density is the same quantity over the known mean mass, so it has the same errors. No deposited film was compared, and nor was any gap, formation energy or coordination number.", "properties": {"density": {"bar": "met", "least_change_taken_as_resolved": "8%"}, "number density": {"bar": "met", "least_change_taken_as_resolved": "8%"}}}, "density_g_per_cm3": {"mean": 3.258, "standard_error": 0.008}, "atoms_per_nm3": {"mean": 70.15, "standard_error": 0.186}, "mean_coordination": {"mean": 4.898, "standard_error": 0.013}, "formation_energy_ev_per_atom": {"mean": -2.48, "standard_error": 0.016}, "r2scan_gap_ev": {"mean": 3.267, "standard_error": 0.132}, "hse06_gap_ev": {"mean": 4.143, "standard_error": 0.138}, "each_glass_density_g_per_cm3": [3.292, 3.233, 3.251, 3.277, 3.251, 3.254, 3.269, 3.294, 3.27, 3.248, 3.248, 3.202, 3.316, 3.254, 3.189, 3.284], "neighbours": {"Si": {"O": {"number": 2.534, "distance_angstrom": 1.654}, "N": {"number": 1.471, "distance_angstrom": 1.717}}, "Sr": {"O": {"number": 5.261, "distance_angstrom": 2.69}, "N": {"number": 1.623, "distance_angstrom": 2.824}}}, "small_cells": {"asked": 6, "relaxed": 6, "with_hse06": 6, "whose_relaxation_ended_early": 0, "with_crystalline_order": 0}, "run_times": ["a learned potential's quench at 7 K/ps in LAMMPS, 4 melts to a run, 4 runs (397 to 402 atoms): 3,957 to 4,118 s each on 4 vCPUs (AMD EPYC).", "a learned potential's quench of 6 small cells in LAMMPS (82 atoms): 270 s on 4 vCPUs (AMD EPYC).", "r²SCAN relaxation, 6 runs (77 to 84 atoms): 28 to 81 s each on 16 vCPUs (AMD EPYC).", "r²SCAN single point, 6 runs (77 to 84 atoms): 6 to 12 s each on 16 vCPUs (AMD EPYC).", "HSE06 single point, 6 runs (77 to 84 atoms): 19 to 27 s each on 16 vCPUs (AMD EPYC, Intel Xeon)."]}